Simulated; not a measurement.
{"formula": "Co7Ge4", "space_group": "P-6m2", "property": "Bader charges", "method": {"name": "r²SCAN, with Bader's analysis of the density", "program": "our DFT code", "known_error": "In our tests on over 100 crystals, our DFT code's and VASP's mean charges of an element differed by 0.01 e in the median, and by about 0.3 e at most, in perchlorates, where our DFT code's match a calculation with all the electrons."}, "notes": ["Sites are numbered by element in the order of the structure's list, and are given only where an element's atoms differ by 0.05 e or more.", "A Bader charge is not an oxidation state: in a salt it's usually smaller, and in an alloy it also counts how the atoms share the space.", "Our own script averages the atoms' charges, and gives any maximum of the density on a bond between two like atoms of a non-metal or metalloid to those atoms.", "Electrons between the atoms, as in an electride, count as an atom's unless the density has a maximum there.", "The remaining notes are on the crystal's structure and ground state.", "r²SCAN puts the magnetic metals Cr, Fe and Co too low in energy beside many of their compounds, so one that has been made can seem unstable, most of all where that element is among its competing phases.", "r²SCAN can give a metal moments that are too large, or that the real one lacks, and can choose the wrong order."], "caution": "The crystal's structure or ground state is in some doubt; see the notes after the results.", "structure": {"cell": {"a": 3.963, "c": 9.906}, "sites": [["Co", "1a", 0, 0, 0], ["Co", "2h", "1/3", "2/3", 0.1284], ["Co", "2h", "1/3", "2/3", 0.3818], ["Co", "2i", "2/3", "1/3", 0.2651], ["Ge", "1e", "2/3", "1/3", 0], ["Ge", "1f", "2/3", "1/3", 0.5], ["Ge", "2g", 0, 0, 0.242]], "relaxed_in": "r²SCAN", "starting_structure": "a calculated one from the Alexandria database"}, "values": {"mean_charges_e": {"Co": -0.03, "Ge": 0.05}, "charges_of_unlike_sites_e": {"Co1": -0.3, "Co2": 0.13, "Co3": 0.19, "Co4": -0.26, "Ge1": 0.1, "Ge2": -0.01, "Ge3": 0.05}, "mean_basin_volumes_Å3": {"Co": 11.2, "Ge": 14.1}}, "ground_state": {"method": "r²SCAN", "program": "our DFT code", "energy_above_hull_meV_per_atom": 115, "magnetic_order": "antiferromagnetic", "kind_of_order_is_decided_in_this_method": false}, "notes_on_the_results": {"notes": ["The remaining notes are on the crystal's structure and ground state.", "The magnetic order is undecided, since the lowest states are too close to rank with confidence.", "In its magnetic order, a distortion strains the crystal by up to 0.8% and shifts atoms by up to 0.03 Å, which is averaged out in the structure that is given."]}, "run_times": {"this_property": ["Our DFT code, r²SCAN single point with Bader charges (22 atoms, 490 k-points, spin-polarised): 4.0 min on 16 vCPUs (AMD EPYC)."]}}